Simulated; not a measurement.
{"formula": "C12H14Cl8N2Sb2", "space_group": "P-1", "property": "orbital make-up of the electronic states", "method": {"name": "r²SCAN+rVV10, with Löwdin's projections of the states", "program": "our DFT code", "known_error": "In our tests on 61 crystals, our DFT code and VASP agreed within 0.05 eV on a centre and 1 point on a share nine times in ten, but another choice of orbitals often changes a share by 10 to 60% of itself, and typically moves a centre by 0.1 eV, or by 0.3 for an early metal's d and 0.7 for a metal's p."}, "notes": ["Our DFT code projects the states on free atoms' orbitals, made orthogonal by Löwdin's method, and our own script averages over energy, so counts and shares are approximate.", "A shell's centre is the mean energy of the middle 80% of its filled states, over all its element's atoms, and its marks are the means around their 10% and 90% points. Its count includes its share of the bonds, so a formally empty shell has one too.", "Energies are from the valence-band top, and states are counted down to −12 eV, or −17 for Sb 5s. A shell may have gaps between its marks, so its centre is a mean and needn't be a level. Weight in a distant band can pull a mark far out, and the centre too.", "The shares of the highest filled and the lowest empty state are means over any states that are degenerate with them. Those within 0.3 eV can differ, since a flatter band nearby can outweigh that state.", "The rest of the states lies in shells that aren't named, such as most elements' outer s, or in no orbital, as between the atoms.", "These states are calculated without spin–orbit coupling, which would split Sb 5p."], "caution": "Some of these results are doubtful; see the notes after them.", "values": {"filled_shells": {"N 2p": {"electrons_per_atom": 2.7, "centre_eV": -6.51, "lower_mark_eV": -10.2, "upper_mark_eV": -2.7}, "H 1s": {"electrons_per_atom": 0.6, "centre_eV": -6.11, "lower_mark_eV": -9.6, "upper_mark_eV": -4.1}, "Sb 5s": {"electrons_per_atom": 1.9, "centre_eV": -7.26, "lower_mark_eV": -13.1, "upper_mark_eV": -0.4}, "Sb 5p": {"electrons_per_atom": 1.6, "centre_eV": -3.76, "lower_mark_eV": -4.5, "upper_mark_eV": -1.6}, "C 2p": {"electrons_per_atom": 2.7, "centre_eV": -5.59, "lower_mark_eV": -9.5, "upper_mark_eV": -2.1}, "Cl 3p": {"electrons_per_atom": 5.5, "centre_eV": -2.2, "lower_mark_eV": -4.2, "upper_mark_eV": -1.1}}, "shares_within_0.3_eV_of_the_valence_band_top_percent": {"Cl 3p": 68, "Sb 5s": 20, "Sb 5p": 9, "C 2p": 1, "the rest": 2}, "shares_within_0.3_eV_of_the_conduction_band_bottom_percent": {"C 2p": 70, "N 2p": 23, "H 1s": 2, "Cl 3p": 1, "the rest": 2}, "shares_of_the_highest_filled_state_percent": {"Cl 3p": 65, "Sb 5s": 19, "Sb 5p": 13, "C 2p": 1, "the rest": 2}, "shares_of_the_lowest_empty_state_percent": {"C 2p": 70, "N 2p": 23, "H 1s": 3, "Cl 3p": 1, "the rest": 3}}, "structure": {"cell": {"a": 5.656, "b": 9.294, "c": 11.575, "alpha": 66.43, "beta": 91.19, "gamma": 78.07}, "sites": [["N", "2i", 0.0178, 0.1679, 0.1704], ["H", "2i", -0.1323, 0.3476, -0.0083], ["H", "2i", 0.0002, 0.8444, 0.0061], ["H", "2i", 0.1917, 0.2771, 0.011], ["H", "2i", 0.2074, 0.9761, 0.8426], ["H", "2i", 0.2328, 0.0989, 0.6137], ["H", "2i", 0.2366, 0.3083, 0.1964], ["H", "2i", 0.2311, 0.1994, 0.4263], ["Sb", "2i", 0.477, 0.4086, 0.6893], ["C", "2i", 0.0006, 0.0366, 0.4304], ["C", "2i", 0.0202, 0.2421, 0.0323], ["C", "2i", 0.114, 0.9426, 0.778], ["C", "2i", 0.1258, 0.0094, 0.6493], ["C", "2i", 0.1366, 0.2175, 0.2439], ["C", "2i", 0.1305, 0.1544, 0.373], ["Cl", "2i", 0.0935, 0.5964, 0.3003], ["Cl", "2i", 0.4287, 0.5296, 0.8476], ["Cl", "2i", 0.4318, 0.7213, 0.4895], ["Cl", "2i", 0.438, 0.8691, 0.1413]], "relaxed_in": "r²SCAN+rVV10", "starting_structure": "a measured one from the Crystallography Open Database"}, "ground_state": {"method": "r²SCAN+rVV10", "program": "our DFT code", "energy_above_hull_meV_per_atom": 141, "magnetic_order": "none"}, "notes_on_the_results": {"notes": ["What a shell has below the lowest energy that is counted, as in the 2s bands of N, O and F, is left out, so its count can be short. That limit may run through a band here, so the marks and centres of N 2p may depend on it.", "The remaining notes are on the crystal's structure and ground state.", "In our tests on crystals of molecules, so narrow a gap in r²SCAN+rVV10 was typically 25 to 40% narrower than HSE06's, which may itself be too narrow."]}, "run_times": {"this_property": ["Our DFT code, r²SCAN+rVV10 single point with density of states (38 atoms, 45 k-points, 420-point k-mesh for the density of states): 1.9 min on 16 vCPUs (Intel Xeon)."]}}